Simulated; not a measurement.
{"formula": "Cs4HfSe4", "space_group": "I-42m", "property": "band gap under pressure", "method": {"name": "r²SCAN+rVV10, from cells of slightly less and more volume with the shape and atoms relaxed, at 0 K", "program": "dft", "known_error": "In our tests of r²SCAN on nine mostly stiff crystals without moments, the gap's dE/d ln V was on average 1.0 eV from the measured one and its dE/dP 7 meV per GPa, though a soft crystal's error per GPa can be many times that."}, "notes": ["The slopes leave out spin–orbit coupling, which can change them.", "The remaining notes are on the crystal's structure and ground state.", "The gap in r²SCAN+rVV10 is typically 20 to 30% too narrow, by our tests."], "caution": "Some of these results are doubtful; see the notes after them.", "values": {"gap_slope_with_pressure_meV_per_GPa": -35.8, "gap_slope_with_log_volume_eV": 0.63, "least_direct_gap_slope_with_log_volume_eV": 0.63, "hydrostatic_bulk_modulus_GPa": 17.5}, "structure": {"cell": {"a": 7.24, "c": 14.322}, "sites": [["Cs", "8i", 0.1929, 0.1929, 0.3555], ["Hf", "2a", 0, 0, 0], ["Se", "8i", 0.1986, 0.1986, 0.1029]], "relaxed_in": "r²SCAN+rVV10", "starting_structure": "a calculated one from the Alexandria database"}, "ground_state": {"method": "r²SCAN+rVV10", "program": "dft", "energy_above_hull_meV_per_atom": 29, "band_gap_eV": 3.1, "band_gap_with_spin_orbit_eV": 3.03, "magnetic_order": "none"}, "notes_on_the_results": {"notes": ["With 2% less and more volume (steps of 0.02 in ln V), and the shape and atoms relaxed, the pressure changes by +0.37 and −0.33 GPa, which is a bulk modulus of 17.5 GPa. Each 1% of volume changes a by 0.38% and c by 0.24%.", "The r²SCAN+rVV10 gap changes by −13 meV when squeezed and by +12 meV when stretched, so dE/d ln V is 0.63 eV and dE/dP is −35.8 meV per GPa.", "The gap stays direct, so the least direct gap has nearly the same slope.", "A slope of under 1 eV in the volume is within the method's error, so even its sign is unsure.", "The remaining notes are on the crystal's structure and ground state.", "The crystal lies 29 meV per atom above another structure of this formula, one built by analogy with a form of Cs₄SiSe₄, in space group P-43n."]}, "run_times": {"this_property": ["r²SCAN+rVV10 relaxation in a fixed cell, 5 runs (9 atoms, 5×5×5 k-mesh): from 8 s (1 step) to 21 s (4 steps) on 16 vCPUs (Intel Xeon), summing to 64 s.", "r²SCAN+rVV10 single point with band energies, 3 runs (9 atoms, 32 k-points, bands at 32 k-points): 28 to 47 s each on 4 vCPUs (Intel Xeon), summing to 2.0 min.", "Together these used 25 vCPU-minutes."]}}